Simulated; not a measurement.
{"material": "amorphous Si₈₃Zr₉Al₈ oxide", "nominal_atomic_percent": {"Al": 2.7, "O": 66.22, "Si": 28.04, "Zr": 3.04}, "how_its_cells_were_made": "The learned potential PET-MAD-S 1.6 cooled 6 melts of about 99 atoms (starting temperature 4100 to 4500 K) at 91 to 99 K/ps, with its pressure corrected to DFT's, to 45% of their starting temperature, and then to 300 K in a few ps. VASP, in r²SCAN+rVV10 without spin, then relaxed each glass's atoms and volume at 0 K. Springs kept the hot anions from pairing. So fast a quench leaves more disorder than a real glass has, and the composition may really crystallise or unmix.", "cell": "Number 6 of 6. One cell's values scatter about the glass's.", "atoms_in_the_cell": {"Al": 2, "O": 65, "Si": 28, "Zr": 3}, "structure": {"method": "A learned potential's quench, last relaxed in r²SCAN+rVV10 by our DFT code.", "cubic_cell_side_angstrom": 11.709, "positions_angstrom": {"Al": [[3.14, 3.03, 3.56], [5.53, 10.3, 3.02]], "O": [[5.11, 2.93, 9.8], [10.63, 7.38, 10.77], [0.33, 3.86, 5.57], [9.58, 5.35, 0.32], [0.07, 11.48, 0.01], [10.8, 8.69, 6.08], [10.12, 1.02, 7.55], [4.54, 11.43, 2.18], [9.01, 9.43, 10.73], [3.64, 6.74, 7.43], [0.75, 1.39, 6.55], [9.64, 8.19, 8.44], [6.16, 3.84, 0.38], [0.29, 8.45, 3.66], [7.08, 3.26, 5.43], [6.64, 1.29, 1.71], [4.4, 6.11, 10.21], [8.82, 1.2, 3.02], [9.02, 10.39, 7.21], [3.28, 4.67, 3.14], [11.05, 2.0, 4.29], [1.98, 2.15, 4.38], [11.03, 0.02, 2.63], [3.69, 8.9, 9.21], [11.37, 9.71, 9.7], [8.26, 8.11, 6.15], [7.75, 0.9, 6.43], [2.38, 9.6, 4.68], [5.48, 8.65, 2.05], [7.44, 2.96, 8.18], [3.69, 4.03, 0.27], [0.64, 5.65, 0.25], [1.86, 4.51, 9.71], [2.85, 8.35, 2.52], [1.27, 10.24, 2.11], [9.82, 11.6, 5.08], [4.43, 2.38, 2.65], [7.31, 7.75, 3.67], [6.7, 6.4, 1.43], [2.56, 5.08, 5.84], [0.55, 5.36, 7.66], [4.13, 9.2, 6.78], [6.2, 4.63, 3.36], [3.86, 9.1, 0.13], [4.6, 1.57, 0.2], [0.04, 2.89, 8.55], [2.03, 10.38, 10.47], [10.93, 4.94, 9.87], [8.49, 11.26, 0.89], [3.98, 6.57, 1.14], [10.49, 9.58, 1.24], [7.17, 10.78, 3.06], [9.8, 7.11, 4.26], [5.0, 9.73, 4.49], [0.43, 6.51, 5.34], [5.15, 5.19, 5.66], [2.01, 7.63, 10.76], [7.73, 5.72, 5.24], [7.09, 6.04, 10.17], [8.04, 8.62, 1.25], [0.5, 0.39, 9.1], [3.82, 7.35, 4.93], [5.79, 7.59, 8.44], [5.39, 2.37, 7.17], [5.71, 4.93, 8.26]], "Si": [[5.7, 6.19, 9.28], [7.0, 2.29, 6.72], [8.28, 7.17, 4.84], [11.2, 7.7, 4.84], [3.83, 6.08, 5.95], [2.84, 8.99, 10.56], [0.62, 2.33, 5.22], [7.79, 0.27, 2.18], [9.0, 9.75, 0.6], [1.68, 9.19, 3.27], [5.84, 3.34, 8.43], [5.02, 1.17, 1.71], [6.52, 4.7, 4.93], [11.65, 1.4, 7.96], [10.18, 8.64, 9.9], [4.86, 3.07, 11.36], [9.19, 0.14, 6.56], [4.32, 8.14, 7.97], [10.18, 0.77, 3.76], [0.97, 5.22, 6.12], [0.44, 4.4, 8.96], [10.94, 5.84, 11.22], [6.96, 7.85, 2.12], [3.97, 8.16, 1.41], [3.82, 8.98, 5.21], [9.44, 8.85, 6.98], [11.58, 10.77, 1.47], [0.55, 10.95, 10.24]], "Zr": [[4.81, 4.88, 1.97], [2.54, 5.72, 11.11], [7.66, 5.25, 0.09]]}}, "density": {"method": "The volume that VASP's r²SCAN+rVV10 gave after the learned potential's quench.", "known_error": "It was 4% from the measured density (root mean square) in 45 oxide glasses and dense films.", "g_per_cm3": 2.23}, "thermal_conductivity": {"method": "Calculated by the harmonic theory of Allen and Feldman, in r²SCAN+rVV10 without spin, by our plane-wave PAW DFT code. That relaxed the cell's atoms again at its volume, to 0.003 eV/Å, and found its force constants by perturbation theory, at 500 eV and Γ. They were interpolated to 4×4×4 wavevectors, with the long-ranged forces of the Born charges. A mode's diffusivity sums its couplings to the others by the heat flux, and we gave that sum's delta function a Gaussian's standard deviation of 1.5 meV, which is four spacings of the lower half of the modes. The modes have Bose–Einstein statistics, and the structure is frozen at every temperature. Anharmonicity, the long free paths of sound waves, any electrons' heat and a film's interfaces are left out.", "known_error": "It usually reads low, and it failed its check on films. For about 55 bulk oxide glasses at room temperature, it gave a median 0.8 of the measured value, and 0.65 to 1.1 for eight in ten. About a quarter of those were measured as diffusivities, which we multiplied by our own heat capacities. For 19 oxide and nitride films the median was 0.8 too, but that range was 0.5 to 1.6, and it predicted the changes between one laboratory's films no better than assuming none. In–Zn and In–Ga–Zn oxides read 0.45 to 0.75, and no oxide of Hf or Zr could be checked. Other temperatures are nearly unchecked, and the cold values can be much lower still, as Si₃N₄'s was at 100 K.", "at_300_k_w_per_m_k": 0.789, "along_x_y_and_z_at_300_k_w_per_m_k": [0.764, 0.715, 0.887], "by_temperature_w_per_m_k": {"100 K": 0.414, "150 K": 0.558, "200 K": 0.658, "250 K": 0.732, "300 K": 0.789, "400 K": 0.867, "500 K": 0.916, "600 K": 0.949}}, "dielectric_response": {"method": "Perturbation theory in r²SCAN+rVV10 by our DFT code, on a shifted 2×2×2 mesh, with the ions' part from the harmonic modes at Γ. One soft mode can dominate that part in a cell.", "known_error": "These weren't themselves checked against measurements. In 356 oxide cells both constants were a median 2% above those of a method in VASP, whose static constant erred by about 25% against measured oxides. That one was 1.6 to 1.8 times too high for five of nine films with much La or Zr, and only 0.4 to 0.6 of the four highest measured constants, those of Nb₂O₅, SrTa₂O₆, LaLuO₃ and a bismuth borate.", "electronic_dielectric_constant": 2.16, "static_dielectric_constant": 4.12, "mean_born_charges_e": {"Al": 2.49, "O": -1.65, "Si": 3.21, "Zr": 4.08}}, "run_times": ["r²SCAN+rVV10 relaxation, perturbation theory with a field and Allen–Feldman sums in our DFT code (98 atoms): 467 s on 16 vCPUs (AMD EPYC)."]}